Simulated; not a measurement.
{"material": "CuTe on F-terminated diamond(111)", "family": "contacts to diamond", "design": {"semiconductor": "diamond", "face": "(111)", "contact": "CuTe", "termination": "F"}, "name": "CuTe on F-terminated diamond(111)", "semiconductor": "diamond", "semiconductor_face": "(111)", "contact": "CuTe", "contact_structure": "relaxed from COD 1526237", "contact_space_group": "Pmmn", "spin": "none, so any magnetic order is left out", "terminating_element": "F", "segregated_element": null, "method": "Periodic cells of alternating semiconductor and contact, each with two interfaces and its own orientation of the contact, which takes the strain. The learned potential PET-MAD chose each cell's endings and arrangement. Our DFT code then relaxed all but the semiconductor's middle in r²SCAN (PAW, 480 eV). A barrier joins r²SCAN's Fermi level to the bulk's HSE06 band edges through the electrostatic potential in that middle, with spin–orbit coupling in the valence edge. It and the interface energy are means of the cell's two interfaces. The interface energy is against the bulk semiconductor and the strained contact, whose strain energy is the learned potential's, at the chemical potentials given, which are in the middle of any range that is left free, and against the pure element for any added atoms. That with no reservoir has each cell at the potentials that favour it least, of those that the two crystals allow. A relaxation has settled once its forces are under 0.12 eV/Å and the next step promises under 0.03 eV, or once they are under 0.35 eV/Å and two steps have gained under 0.03 eV.", "check_against_measurements": {"summary": "This method failed its comparison with measurements on such contacts. Against published hole barriers of 38 contacts on bare or terminated diamond, it was 0.62 eV off (root mean square), and 0.31 eV too high on average. The difference between two contacts or terminations was 0.66 eV off, which ties with the 0.67 eV of predicting none. Compounds and interface energies are unchecked. That comparison came before terminated faces were made to keep their order, and a rerun of most of those cases was no better. The calculated gap is 5.30 eV, against a measured 5.47 (as quoted by Baumann and Nemanich, Journal of Applied Physics 83, 2072, 1998). So these values are this method's, and aren't known to be a real contact's.", "properties": {}}, "notes": ["the interface energy includes the added atoms' binding, against their own gas or crystal, so it can be negative", "every interface is clean and at 0 K; the search lets the outer 3 to 4 Å of each crystal mix, which for a reactive metal can take up most or all of the contact, as that may be only 11 Å thick", "the search is short and can miss the lowest arrangement, and the barriers have no image lowering or band bending", "the k-mesh is shifted to leave out the zone's centre, so states at a band's very edge aren't sampled; a negative barrier means that the Fermi level lies in the band, and its size is rough", "VASP supplied the band edges' small steps from the k-mesh to the true extrema, and the spin–orbit shift", "each face has one terminating atom for each of its outer atoms, and the search favoured arrangements that keep that layer on it under the contact"], "caution": "Some of these results are doubtful; see the notes after them.", "electron_barrier_eV": 1.75, "hole_barrier_eV": 3.55, "hse06_band_gap_eV": 5.3, "interface_energy_J_per_m2": -5.22, "interface_energy_with_no_reservoir_J_per_m2": -5.2, "values_are": "means over the cells", "cells_without_a_result": 0, "barrier_standard_error_eV": 0.12, "barrier_standard_error_is": "from the 0.23 eV by which such a contact's cells usually scatter", "chemical_potentials_against_the_elements_eV": {"C": 0.0, "Cu": -0.08, "Te": -0.08}, "cells": [{"contact_face": "(011)", "contact_strains_percent": [4.2, -3.0], "area_angstrom2": 54.9, "formula": "C220Cu16F20Te16", "electron_barrier_eV": 1.58, "hole_barrier_eV": 3.72, "interface_energy_J_per_m2": -5.26, "k_mesh": [4, 4, 1], "largest_force_eV_per_angstrom": 0.289, "relaxation_settled": true, "thickest_mixed_layer_angstrom": 0.0, "contact_atoms": 32, "contact_atoms_over_3.6_angstrom_from_the_semiconductors": 32, "structure_from_the_learned_potential": {"lattice_angstrom": [[-1.259, 6.541, 0.0], [-7.553, -4.361, 0.0], [-1.588, 1.926, 40.847]], "species": ["Cu", "Cu", "Te", "Te", "Te", "Te", "Cu", "Cu", "F", "F", "F", "F", "F", "F", "F", "F", "F", "F", "C", "C", "C", "C", "C", "C", "C", "C", "C", "C", "C", "C", "C", "C", "C", "C", "C", "C", "C", "C", "C", "C", "C", "C", "C", "C", "C", "C", "C", "C", "C", "C", "C", "C", "C", "C", "C", "C", "C", "C", "C", "C", "C", "C", "C", "C", "C", "C", "C", "C", "C", "C", "C", "C", "C", "C", "C", "C", "C", "C", "C", "C", "C", "C", "C", "C", "C", "C", "C", "C", "C", "C", "C", "C", "C", "C", "C", "C", "C", "C", "C", "C", "C", "C", "C", "C", "C", "C", "C", "C", "C", "C", "C", "C", "C", "C", "C", "C", "C", "C", "C", "C", "C", "C", "C", "C", "C", "C", "C", "C", "C", "C", "C", "C", "C", "C", "C", "C", "C", "C", "C", "C", "C", "C", "C", "C", "C", "C", "C", "C", "C", "C", "C", "C", "C", "C", "C", "C", "C", "C", "C", "C", "C", "C", "C", "C", "C", "C", "C", "C", "C", "C", "C", "C", "C", "C", "C", "C", "C", "C", "C", "C", "C", "C", "C", "C", "C", "C", "C", "C", "C", "C", "C", "C", "C", "C", "C", "C", "C", "C", "C", "C", "C", "C", "C", "C", "C", "C", "C", "C", "C", "C", "C", "C", "C", "C", "C", "C", "C", "C", "C", "C", "C", "C", "C", "C", "C", "C", "C", "C", "C", "C", "C", "C", "C", "C", "C", "C", "C", "C", "F", "F", "F", "F", "F", "F", "F", "F", "F", "F", "Cu", "Cu", "Te", "Te", "Te", "Te", "Cu", "Cu", "Cu", "Cu", "Te", "Te", "Te", "Te", "Cu", "Cu", "Cu", "Cu", "Te", "Te", "Te", "Te", "Cu", "Cu"], "cartesian_positions_angstrom": [[-7.552, 1.276, -16.291], [-6.928, -1.998, -16.277], [-2.412, 5.179, -15.304], [-1.776, 1.919, -15.277], [-5.449, -0.021, -15.145], [-6.089, 3.249, -15.142], [-7.269, -3.766, -14.537], [-7.892, -0.463, -14.538], [-1.265, 6.536, -11.89], [-7.548, 0.012, -11.886], [-6.281, -2.178, -11.881], [-6.295, 2.192, -11.878], [-5.035, 4.364, -11.886], [-2.509, 0.003, -11.883], [-2.517, 4.351, -11.875], [-1.275, 2.182, -11.873], [-5.039, 0.003, -11.878], [-3.775, 2.176, -11.881], [-2.519, -0.007, -10.514], [-3.776, -2.186, -10.517], [-6.292, 2.179, -10.508], [-0.0, -0.006, -10.511], [-6.292, -2.182, -10.509], [-2.523, 4.354, -10.511], [-7.553, -0.004, -10.506], [-5.033, 0.002, -10.51], [-1.263, 2.175, -10.503], [-3.773, 2.177, -10.511], [-1.261, 0.72, -10.013], [-1.264, 5.08, -10.013], [-2.519, -1.46, -10.012], [-7.556, -1.462, -10.012], [-6.295, -3.637, -10.013], [-5.034, 2.904, -10.011], [-5.032, -1.455, -10.014], [-6.292, 0.726, -10.012], [-3.772, 0.724, -10.011], [-2.518, 2.906, -10.01], [-5.033, -1.457, -8.47], [-7.551, -1.453, -8.467], [-2.518, -1.459, -8.47], [-1.26, 0.721, -8.47], [-1.257, 5.082, -8.468], [-6.291, 0.724, -8.468], [-5.035, 2.905, -8.469], [-3.774, 0.724, -8.467], [-6.293, -3.636, -8.469], [-2.516, 2.904, -8.468], [-3.775, -0.729, -7.953], [-7.554, -2.911, -7.954], [-5.035, -2.911, -7.952], [-1.259, 3.63, -7.953], [-1.257, -0.733, -7.951], [-5.031, 1.452, -7.953], [-7.552, 1.451, -7.954], [-6.29, -0.729, -7.952], [-3.775, 3.627, -7.953], [-2.517, 1.452, -7.953], [-3.775, -0.73, -6.415], [-5.038, -2.91, -6.414], [-1.261, 3.631, -6.415], [-7.556, -2.907, -6.414], [-3.778, 3.629, -6.415], [-5.034, 1.45, -6.415], [-1.256, -0.73, -6.412], [-6.29, -0.728, -6.416], [-2.518, 1.449, -6.413], [-7.553, 1.451, -6.416], [-6.296, -2.182, -5.902], [-3.778, -2.184, -5.903], [-2.52, 4.357, -5.903], [-2.516, -0.005, -5.901], [0.002, -0.002, -5.905], [-6.292, 2.175, -5.904], [-5.032, -0.001, -5.904], [-1.262, 2.178, -5.899], [-3.777, 2.176, -5.904], [-7.553, -0.004, -5.905], [-6.296, -2.181, -4.364], [-2.523, 4.36, -4.36], [-2.519, 0.0, -4.36], [-5.034, -0.002, -4.362], [-5.038, 4.36, -4.364], [-7.553, -4.36, -4.363], [-7.556, 0.0, -4.365], [-1.26, 2.179, -4.36], [-3.778, 2.18, -4.363], [-6.295, 2.18, -4.361], [-5.036, -1.456, -3.848], [-6.296, 0.725, -3.85], [-2.523, -1.455, -3.85], [-3.776, 0.726, -3.847], [-5.037, 2.909, -3.852], [-1.26, 0.726, -3.848], [-2.52, 2.907, -3.848], [-6.293, -3.634, -3.849], [-7.554, -1.454, -3.849], [-1.262, 5.088, -3.851], [-5.036, -1.454, -2.313], [-6.294, 0.727, -2.313], [-2.518, -1.454, -2.313], [-3.777, 0.727, -2.313], [-5.036, 2.907, -2.313], [-1.259, 0.727, -2.313], [-2.518, 2.907, -2.313], [-6.294, -3.634, -2.313], [-7.553, -1.454, -2.313], [-1.259, 5.088, -2.313], [-3.777, -0.727, -1.799], [-5.036, 1.454, -1.799], [-1.259, -0.727, -1.799], [-2.518, 1.454, -1.799], [-3.777, 3.634, -1.799], [-7.553, -2.907, -1.799], [-1.259, 3.634, -1.799], [-5.036, -2.907, -1.799], [-6.294, -0.727, -1.799], [-7.553, 1.454, -1.799], [-3.777, -0.727, -0.257], [-5.036, 1.454, -0.257], [-1.259, -0.727, -0.257], [-2.518, 1.454, -0.257], [-3.777, 3.634, -0.257], [-7.553, -2.907, -0.257], [-1.259, 3.634, -0.257], [-5.036, -2.907, -0.257], [-6.294, -0.727, -0.257], [-7.553, 1.454, -0.257], [-2.518, 0.0, 0.257], [-3.777, 2.18, 0.257], [-7.553, -4.361, 0.257], [-1.259, 2.18, 0.257], [-2.518, 4.361, 0.257], [-6.294, -2.18, 0.257], [-7.553, 0.0, 0.257], [-3.777, -2.18, 0.257], [-5.036, 0.0, 0.257], [-6.294, 2.18, 0.257], [-2.518, 0.0, 1.799], [-3.777, 2.18, 1.799], [-7.553, -4.361, 1.799], [-1.259, 2.18, 1.799], [-2.518, 4.361, 1.799], [-6.294, -2.18, 1.799], [-7.553, 0.0, 1.799], [-3.777, -2.18, 1.799], [-5.036, 0.0, 1.799], [-6.294, 2.18, 1.799], [-1.259, 0.727, 2.313], [-2.518, 2.907, 2.313], [-6.294, -3.634, 2.313], [-7.553, -1.454, 2.313], [-1.259, 5.088, 2.313], [-5.036, -1.454, 2.313], [-6.294, 0.727, 2.313], [-2.518, -1.454, 2.313], [-3.777, 0.727, 2.313], [-5.036, 2.907, 2.313], [-1.258, 0.73, 3.848], [-2.517, 2.91, 3.85], [-6.292, -3.631, 3.849], [-7.555, -1.449, 3.851], [-1.261, 5.086, 3.849], [-5.036, -1.45, 3.85], [-6.293, 0.728, 3.852], [-2.52, -1.45, 3.848], [-3.773, 0.73, 3.848], [-5.034, 2.91, 3.847], [-3.776, 3.636, 4.358], [-2.515, 1.457, 4.363], [-1.261, 3.633, 4.365], [-6.294, -0.725, 4.363], [-2.518, 5.817, 4.359], [-7.556, 1.455, 4.359], [-6.291, 3.637, 4.36], [-7.552, -2.905, 4.361], [-3.777, -0.724, 4.36], [-5.033, 1.457, 4.36], [-3.778, 3.635, 5.9], [-1.261, -0.725, 5.903], [-3.779, -0.724, 5.899], [-1.26, 3.636, 5.904], [-7.555, -2.905, 5.9], [-2.518, 1.457, 5.903], [-5.034, 1.453, 5.899], [-7.555, 1.453, 5.9], [-5.038, -2.908, 5.902], [-6.293, -0.728, 5.902], [-6.293, 2.175, 6.413], [-2.522, 0.002, 6.412], [-3.78, 2.18, 6.411], [-6.297, -2.18, 6.413], [-7.552, -0.002, 6.411], [-2.519, 4.362, 6.413], [-7.553, -4.358, 6.414], [-5.037, 0.003, 6.411], [-3.778, -2.177, 6.414], [-1.258, 2.182, 6.413], [-6.296, -2.184, 7.95], [-2.522, -0.001, 7.95], [-1.26, 2.181, 7.95], [-3.78, 2.18, 7.951], [-7.553, 0.001, 7.949], [-2.521, 4.36, 7.952], [-6.294, 2.177, 7.955], [-7.552, -4.361, 7.954], [-3.78, -2.182, 7.953], [-5.038, -0.002, 7.949], [-3.78, 0.725, 8.465], [-7.553, -1.454, 8.466], [-2.52, 2.903, 8.466], [-5.04, -1.455, 8.466], [-1.26, 5.086, 8.466], [-6.294, 0.724, 8.467], [-5.037, 2.907, 8.469], [-6.293, -3.635, 8.468], [-2.522, -1.455, 8.464], [-1.261, 0.726, 8.462], [-3.782, 0.732, 10.01], [-5.039, -1.45, 10.007], [-1.26, 5.086, 10.01], [-6.292, 0.727, 10.01], [-7.554, -1.455, 10.009], [-2.518, -1.452, 10.008], [-5.034, 2.914, 10.011], [-2.516, 2.902, 10.01], [-1.262, 0.725, 10.005], [-6.294, -3.636, 10.01], [-7.557, -2.91, 10.504], [-3.77, 3.635, 10.503], [-1.258, 3.631, 10.507], [-3.779, -0.725, 10.501], [-5.037, 1.461, 10.507], [-1.26, -0.726, 10.502], [-2.519, 1.448, 10.504], [-5.036, -2.903, 10.507], [-7.553, 1.452, 10.512], [-6.297, -0.726, 10.508], [-1.256, 3.652, 11.878], [-7.555, -2.909, 11.876], [-7.549, 1.454, 11.881], [-1.255, -0.712, 11.875], [-5.027, 1.455, 11.875], [-5.031, -2.906, 11.88], [-3.776, -0.722, 11.875], [-6.29, -0.736, 11.876], [-3.768, 3.649, 11.882], [-2.528, 1.472, 11.884], [-2.579, 0.946, 14.513], [-3.214, 4.183, 14.524], [-5.014, 0.468, 15.143], [-5.648, 3.739, 15.151], [-0.519, -0.38, 15.266], [-1.14, 2.9, 15.286], [-2.912, -0.814, 16.27], [-3.542, 2.441, 16.284], [-4.586, 0.564, 17.718], [-5.213, 3.841, 17.719], [-6.999, 0.148, 18.63], [-6.368, -3.122, 18.629], [-3.114, 2.529, 18.815], [-2.483, -0.741, 18.807], [-5.526, 2.119, 19.658], [-4.896, -1.15, 19.657], [-6.525, 0.256, 21.188], [-5.893, -3.015, 21.188], [-1.385, 4.203, 22.033], [-0.752, 0.933, 22.025], [-5.051, 2.224, 22.218], [-4.422, -1.047, 22.217], [-7.465, 1.805, 23.127], [-6.837, -1.459, 23.126]]}, "structure_relaxed_in_r2scan": {"lattice_angstrom": [[-1.259, 6.541, 0.0], [-7.553, -4.361, 0.0], [-1.561, 1.868, 42.037]], "species": ["Cu", "Cu", "Te", "Te", "Te", "Te", "Cu", "Cu", "F", "F", "F", "F", "F", "F", "F", "F", "F", "F", "C", "C", "C", "C", "C", "C", "C", "C", "C", "C", "C", "C", "C", "C", "C", "C", "C", "C", "C", "C", "C", "C", "C", "C", "C", "C", "C", "C", "C", "C", "C", "C", "C", "C", "C", "C", "C", "C", "C", "C", "C", "C", "C", "C", "C", "C", "C", "C", "C", "C", "C", "C", "C", "C", "C", "C", "C", "C", "C", "C", "C", "C", "C", "C", "C", "C", "C", "C", "C", "C", "C", "C", "C", "C", "C", "C", "C", "C", "C", "C", "C", "C", "C", "C", "C", "C", "C", "C", "C", "C", "C", "C", "C", "C", "C", "C", "C", "C", "C", "C", "C", "C", "C", "C", "C", "C", "C", "C", "C", "C", "C", "C", "C", "C", "C", "C", "C", "C", "C", "C", "C", "C", "C", "C", "C", "C", "C", "C", "C", "C", "C", "C", "C", "C", "C", "C", "C", "C", "C", "C", "C", "C", "C", "C", "C", "C", "C", "C", "C", "C", "C", "C", "C", "C", "C", "C", "C", "C", "C", "C", "C", "C", "C", "C", "C", "C", "C", "C", "C", "C", "C", "C", "C", "C", "C", "C", "C", "C", "C", "C", "C", "C", "C", "C", "C", "C", "C", "C", "C", "C", "C", "C", "C", "C", "C", "C", "C", "C", "C", "C", "C", "C", "C", "C", "C", "C", "C", "C", "C", "C", "C", "C", "C", "C", "C", "C", "C", "C", "C", "C", "F", "F", "F", "F", "F", "F", "F", "F", "F", "F", "Cu", "Cu", "Te", "Te", "Te", "Te", "Cu", "Cu", "Cu", "Cu", "Te", "Te", "Te", "Te", "Cu", "Cu", "Cu", "Cu", "Te", "Te", "Te", "Te", "Cu", "Cu"], "cartesian_positions_angstrom": [[-7.647, 1.338, -17.151], [-7.24, -1.963, -16.877], [-2.611, 5.224, -15.911], [-1.724, 2.025, -15.268], [-5.527, -0.173, -15.766], [-6.254, 3.519, -15.794], [-7.276, -3.965, -15.25], [-8.004, -0.117, -15.236], [-1.262, 6.543, -11.888], [-7.55, -0.008, -11.887], [-6.281, -2.162, -11.891], [-6.29, 2.183, -11.892], [-5.04, 4.356, -11.892], [-2.519, 0.0, -11.888], [-2.515, 4.365, -11.888], [-1.268, 2.179, -11.882], [-5.042, 0.001, -11.892], [-3.777, 2.179, -11.897], [-2.521, -0.001, -10.527], [-3.778, -2.185, -10.53], [-6.293, 2.185, -10.529], [-0.0, 0.002, -10.529], [-6.288, -2.179, -10.53], [-2.519, 4.361, -10.529], [-7.55, -0.005, -10.527], [-5.037, 0.004, -10.529], [-1.263, 2.18, -10.526], [-3.777, 2.18, -10.535], [-1.261, 0.726, -10.023], [-1.257, 5.086, -10.029], [-2.52, -1.456, -10.028], [-7.553, -1.46, -10.026], [-6.295, -3.633, -10.025], [-5.033, 2.905, -10.024], [-5.032, -1.45, -10.028], [-6.296, 0.731, -10.028], [-3.778, 0.73, -10.026], [-2.521, 2.908, -10.024], [-5.035, -1.454, -8.481], [-7.552, -1.45, -8.477], [-2.516, -1.453, -8.481], [-1.258, 0.724, -8.475], [-1.258, 5.086, -8.478], [-6.295, 0.726, -8.479], [-5.035, 2.911, -8.478], [-3.776, 0.727, -8.479], [-6.296, -3.634, -8.476], [-2.517, 2.906, -8.478], [-3.776, -0.727, -7.965], [-7.554, -2.904, -7.965], [-5.036, -2.907, -7.963], [-1.26, 3.634, -7.964], [-1.257, -0.73, -7.963], [-5.035, 1.455, -7.969], [-7.554, 1.452, -7.965], [-6.292, -0.728, -7.962], [-3.775, 3.635, -7.962], [-2.517, 1.452, -7.963], [-3.776, -0.727, -6.423], [-5.036, -2.909, -6.422], [-1.259, 3.636, -6.425], [-7.555, -2.907, -6.425], [-3.777, 3.634, -6.422], [-5.035, 1.454, -6.428], [-1.257, -0.726, -6.423], [-6.293, -0.726, -6.422], [-2.519, 1.451, -6.423], [-7.554, 1.454, -6.424], [-6.295, -2.181, -5.912], [-3.778, -2.181, -5.91], [-2.519, 4.361, -5.911], [-2.517, -0.002, -5.908], [0.001, 0.001, -5.909], [-6.294, 2.178, -5.91], [-5.034, 0.002, -5.91], [-1.26, 2.181, -5.911], [-3.777, 2.18, -5.91], [-7.553, -0.0, -5.91], [-6.295, -2.18, -4.369], [-2.519, 4.362, -4.369], [-2.518, 0.0, -4.366], [-5.035, -0.001, -4.369], [-5.036, 4.361, -4.369], [-7.554, -4.361, -4.367], [-7.553, -0.0, -4.368], [-1.26, 2.182, -4.369], [-3.777, 2.181, -4.368], [-6.295, 2.181, -4.368], [-5.036, -1.454, -3.854], [-6.294, 0.726, -3.855], [-2.519, -1.454, -3.855], [-3.778, 0.727, -3.854], [-5.036, 2.908, -3.855], [-1.259, 0.729, -3.854], [-2.519, 2.909, -3.854], [-6.295, -3.633, -3.854], [-7.554, -1.454, -3.854], [-1.258, 5.086, -3.855], [-5.036, -1.454, -2.313], [-6.294, 0.727, -2.313], [-2.518, -1.454, -2.313], [-3.777, 0.727, -2.313], [-5.036, 2.907, -2.313], [-1.259, 0.727, -2.313], [-2.518, 2.907, -2.313], [-6.294, -3.634, -2.313], [-7.553, -1.454, -2.313], [-1.259, 5.088, -2.313], [-3.777, -0.727, -1.799], [-5.036, 1.454, -1.799], [-1.259, -0.727, -1.799], [-2.518, 1.454, -1.799], [-3.777, 3.634, -1.799], [-7.553, -2.907, -1.799], [-1.259, 3.634, -1.799], [-5.036, -2.907, -1.799], [-6.294, -0.727, -1.799], [-7.553, 1.454, -1.799], [-3.777, -0.727, -0.257], [-5.036, 1.454, -0.257], [-1.259, -0.727, -0.257], [-2.518, 1.454, -0.257], [-3.777, 3.634, -0.257], [-7.553, -2.907, -0.257], [-1.259, 3.634, -0.257], [-5.036, -2.907, -0.257], [-6.294, -0.727, -0.257], [-7.553, 1.454, -0.257], [-2.518, 0.0, 0.257], [-3.777, 2.18, 0.257], [-7.553, -4.361, 0.257], [-1.259, 2.18, 0.257], [-2.518, 4.361, 0.257], [-6.294, -2.18, 0.257], [-7.553, 0.0, 0.257], [-3.777, -2.18, 0.257], [-5.036, 0.0, 0.257], [-6.294, 2.18, 0.257], [-2.518, 0.0, 1.799], [-3.777, 2.18, 1.799], [-7.553, -4.361, 1.799], [-1.259, 2.18, 1.799], [-2.518, 4.361, 1.799], [-6.294, -2.18, 1.799], [-7.553, 0.0, 1.799], [-3.777, -2.18, 1.799], [-5.036, 0.0, 1.799], [-6.294, 2.18, 1.799], [-1.259, 0.727, 2.313], [-2.518, 2.907, 2.313], [-6.294, -3.634, 2.313], [-7.553, -1.454, 2.313], [-1.259, 5.088, 2.313], [-5.036, -1.454, 2.313], [-6.294, 0.727, 2.313], [-2.518, -1.454, 2.313], [-3.777, 0.727, 2.313], [-5.036, 2.907, 2.313], [-1.258, 0.727, 3.853], [-2.517, 2.908, 3.854], [-6.294, -3.632, 3.853], [-7.554, -1.454, 3.854], [-1.26, 5.086, 3.854], [-5.036, -1.452, 3.854], [-6.294, 0.728, 3.855], [-2.516, -1.454, 3.853], [-3.775, 0.728, 3.854], [-5.035, 2.908, 3.854], [-3.776, 3.634, 4.367], [-2.516, 1.455, 4.368], [-1.259, 3.632, 4.368], [-6.296, -0.726, 4.367], [-2.517, 5.814, 4.368], [-7.556, 1.454, 4.366], [-6.294, 3.635, 4.367], [-7.554, -2.907, 4.368], [-3.775, -0.727, 4.366], [-5.034, 1.454, 4.367], [-3.775, 3.635, 5.908], [-1.261, -0.728, 5.909], [-3.774, -0.727, 5.907], [-1.26, 3.633, 5.908], [-7.554, -2.907, 5.908], [-2.519, 1.455, 5.909], [-5.035, 1.452, 5.908], [-7.554, 1.453, 5.908], [-5.037, -2.908, 5.909], [-6.295, -0.726, 5.908], [-6.294, 2.178, 6.423], [-2.518, 0.002, 6.423], [-3.778, 2.181, 6.421], [-6.296, -2.18, 6.422], [-7.555, -0.001, 6.42], [-2.517, 4.36, 6.423], [-7.554, -4.361, 6.42], [-5.035, -0.002, 6.42], [-3.777, -2.181, 6.42], [-1.259, 2.18, 6.423], [-6.296, -2.182, 7.962], [-2.519, -0.001, 7.963], [-1.26, 2.179, 7.963], [-3.776, 2.18, 7.962], [-7.555, -0.001, 7.96], [-2.519, 4.358, 7.963], [-6.295, 2.178, 7.965], [-7.554, -4.363, 7.96], [-3.778, -2.182, 7.961], [-5.036, -0.0, 7.961], [-3.778, 0.725, 8.476], [-7.555, -1.455, 8.476], [-2.518, 2.904, 8.479], [-5.037, -1.455, 8.474], [-1.26, 5.086, 8.475], [-6.296, 0.723, 8.478], [-5.035, 2.905, 8.475], [-6.296, -3.636, 8.477], [-2.52, -1.456, 8.473], [-1.259, 0.725, 8.473], [-3.774, 0.724, 10.024], [-5.043, -1.458, 10.02], [-1.258, 5.082, 10.019], [-6.295, 0.73, 10.026], [-7.55, -1.457, 10.023], [-2.518, -1.454, 10.018], [-5.034, 2.904, 10.022], [-2.519, 2.909, 10.028], [-1.266, 0.725, 10.018], [-6.294, -3.636, 10.023], [-7.558, -2.913, 10.521], [-3.779, 3.636, 10.527], [-1.256, 3.628, 10.527], [-3.781, -0.734, 10.519], [-5.033, 1.452, 10.526], [-1.259, -0.731, 10.516], [-2.52, 1.454, 10.53], [-5.033, -2.91, 10.526], [-7.556, 1.453, 10.528], [-6.296, -0.724, 10.527], [-1.254, 3.615, 11.888], [-7.562, -2.916, 11.881], [-7.547, 1.453, 11.887], [-1.258, -0.739, 11.873], [-5.04, 1.46, 11.887], [-5.029, -2.907, 11.89], [-3.777, -0.738, 11.881], [-6.299, -0.703, 11.887], [-3.778, 3.638, 11.892], [-2.516, 1.454, 11.893], [-2.524, 1.186, 15.03], [-3.025, 3.901, 15.036], [-4.84, 0.274, 15.508], [-5.531, 3.903, 15.488], [-0.508, -0.411, 15.101], [-0.917, 2.873, 15.817], [-2.639, -0.817, 16.631], [-3.51, 2.407, 16.886], [-4.596, 0.522, 18.133], [-5.171, 3.846, 18.103], [-6.995, 0.124, 19.114], [-6.301, -3.13, 19.012], [-3.192, 2.486, 19.381], [-2.434, -0.731, 19.163], [-5.59, 2.088, 20.141], [-4.86, -1.155, 20.05], [-6.602, 0.232, 21.685], [-5.867, -3.001, 21.587], [-1.465, 4.175, 22.629], [-0.708, 0.959, 22.388], [-5.144, 2.211, 22.711], [-4.456, -1.033, 22.62], [-7.528, 1.793, 23.648], [-6.847, -1.453, 23.616]]}}, {"contact_face": "(011)", "contact_strains_percent": [4.2, -3.0], "area_angstrom2": 54.9, "formula": "C200Cu16F20Te16", "electron_barrier_eV": 1.63, "hole_barrier_eV": 3.67, "interface_energy_J_per_m2": -5.28, "k_mesh": [4, 4, 1], "largest_force_eV_per_angstrom": 0.214, "relaxation_settled": true, "thickest_mixed_layer_angstrom": 0.0, "contact_atoms": 32, "contact_atoms_over_3.6_angstrom_from_the_semiconductors": 32, "structure_from_the_learned_potential": {"lattice_angstrom": [[-1.259, 6.541, 0.0], [-7.553, -4.361, 0.0], [2.525, 4.294, 38.788]], "species": ["Cu", "Cu", "Te", "Te", "Te", "Te", "Cu", "Cu", "F", "F", "F", "F", "F", "F", "F", "F", "F", "F", "C", "C", "C", "C", "C", "C", "C", "C", "C", "C", "C", "C", "C", "C", "C", "C", "C", "C", "C", "C", "C", "C", "C", "C", "C", "C", "C", "C", "C", "C", "C", "C", "C", "C", "C", "C", "C", "C", "C", "C", "C", "C", "C", "C", "C", "C", "C", "C", "C", "C", "C", "C", "C", "C", "C", "C", "C", "C", "C", "C", "C", "C", "C", "C", "C", "C", "C", "C", "C", "C", "C", "C", "C", "C", "C", "C", "C", "C", "C", "C", "C", "C", "C", "C", "C", "C", "C", "C", "C", "C", "C", "C", "C", "C", "C", "C", "C", "C", "C", "C", "C", "C", "C", "C", "C", "C", "C", "C", "C", "C", "C", "C", "C", "C", "C", "C", "C", "C", "C", "C", "C", "C", "C", "C", "C", "C", "C", "C", "C", "C", "C", "C", "C", "C", "C", "C", "C", "C", "C", "C", "C", "C", "C", "C", "C", "C", "C", "C", "C", "C", "C", "C", "C", "C", "C", "C", "C", "C", "C", "C", "C", "C", "C", "C", "C", "C", "C", "C", "C", "C", "C", "C", "C", "C", "C", "C", "C", "C", "C", "C", "C", "C", "C", "C", "C", "C", "C", "C", "C", "C", "C", "C", "C", "C", "C", "C", "C", "C", "C", "C", "F", "F", "F", "F", "F", "F", "F", "F", "F", "F", "Cu", "Cu", "Te", "Te", "Te", "Te", "Cu", "Cu", "Cu", "Cu", "Te", "Te", "Te", "Te", "Cu", "Cu", "Cu", "Cu", "Te", "Te", "Te", "Te", "Cu", "Cu"], "cartesian_positions_angstrom": [[-1.126, 0.948, -16.281], [-1.75, 4.214, -16.265], [-6.269, -2.961, -15.291], [-6.905, 0.292, -15.265], [-3.232, 2.242, -15.137], [-2.59, -1.027, -15.138], [-1.411, 5.983, -14.526], [-0.791, 2.676, -14.518], [-1.262, 2.189, -11.887], [-7.543, -4.357, -11.884], [-6.309, 2.184, -11.878], [-5.029, 0.002, -11.881], [-6.286, -2.178, -11.876], [-3.771, -2.175, -11.88], [-2.528, 4.351, -11.881], [-2.524, -0.012, -11.876], [-3.78, 2.194, -11.878], [-7.547, 0.004, -11.87], [-6.296, 2.182, -10.512], [-8.81, 2.179, -10.508], [-5.03, 0.002, -10.512], [-1.258, 2.184, -10.507], [-3.779, -2.182, -10.513], [-6.293, -2.179, -10.506], [-2.521, 0.0, -10.509], [-7.551, 0.0, -10.503], [-2.521, 4.362, -10.51], [-3.778, 2.183, -10.508], [-1.26, 0.725, -10.01], [-5.038, 2.906, -10.009], [-1.26, 5.085, -10.008], [-7.552, 2.906, -10.009], [-2.518, 2.908, -10.009], [-5.034, -1.452, -10.01], [-3.774, 0.731, -10.005], [-6.292, 0.728, -10.007], [-7.553, -1.452, -10.008], [-3.781, 5.087, -10.007], [-5.033, 2.905, -8.466], [-5.035, -1.452, -8.468], [-1.259, 0.725, -8.464], [-3.777, 0.726, -8.462], [-7.552, -1.456, -8.465], [-1.257, 5.088, -8.462], [-2.518, 2.906, -8.464], [-7.553, 2.903, -8.463], [-6.298, 0.724, -8.459], [-3.775, 5.089, -8.46], [-7.552, -2.908, -7.951], [-3.777, 3.633, -7.951], [-7.553, 1.452, -7.946], [-2.517, 1.452, -7.949], [-5.038, 1.452, -7.95], [-1.257, 3.632, -7.951], [-5.034, -2.907, -7.955], [-2.514, 5.814, -7.952], [-6.294, -0.731, -7.948], [-3.777, -0.728, -7.947], [-7.553, 1.454, -6.409], [-7.552, -2.906, -6.411], [-2.516, 5.816, -6.413], [-1.259, 3.632, -6.41], [-6.293, -0.728, -6.408], [-5.036, -2.909, -6.414], [-5.035, 1.454, -6.411], [-3.779, -0.728, -6.408], [-2.517, 1.454, -6.409], [-3.778, 3.633, -6.411], [-5.035, 0.002, -5.896], [-8.81, 2.182, -5.898], [-1.258, 2.179, -5.9], [-3.777, 2.178, -5.902], [-2.518, -0.002, -5.901], [-6.293, 2.18, -5.9], [-7.552, 0.001, -5.902], [-2.518, 4.362, -5.902], [-3.778, -2.181, -5.898], [-6.293, -2.183, -5.9], [-3.778, 2.18, -4.366], [-1.256, 2.178, -4.362], [-5.038, 0.002, -4.359], [-6.292, 2.18, -4.362], [-2.518, 4.361, -4.365], [-7.555, 0.002, -4.364], [-1.26, 6.542, -4.359], [-6.294, -2.179, -4.365], [-2.519, -0.0, -4.361], [-3.777, -2.18, -4.362], [-5.037, -1.454, -3.851], [-6.298, 0.73, -3.849], [-2.517, -1.456, -3.852], [-3.777, 0.727, -3.85], [-5.033, 2.91, -3.85], [-1.261, 0.727, -3.849], [-2.518, 2.906, -3.851], [-6.294, -3.632, -3.85], [-7.55, -1.45, -3.852], [-1.26, 5.086, -3.851], [-5.036, -1.454, -2.313], [-6.294, 0.727, -2.313], [-2.518, -1.454, -2.313], [-3.777, 0.727, -2.313], [-5.036, 2.907, -2.313], [-1.259, 0.727, -2.313], [-2.518, 2.907, -2.313], [-6.294, -3.634, -2.313], [-7.553, -1.454, -2.313], [-1.259, 5.088, -2.313], [-3.777, -0.727, -1.799], [-5.036, 1.454, -1.799], [-1.259, -0.727, -1.799], [-2.518, 1.454, -1.799], [-3.777, 3.634, -1.799], [-7.553, -2.907, -1.799], [-1.259, 3.634, -1.799], [-5.036, -2.907, -1.799], [-6.294, -0.727, -1.799], [-7.553, 1.454, -1.799], [-3.777, -0.727, -0.257], [-5.036, 1.454, -0.257], [-1.259, -0.727, -0.257], [-2.518, 1.454, -0.257], [-3.777, 3.634, -0.257], [-7.553, -2.907, -0.257], [-1.259, 3.634, -0.257], [-5.036, -2.907, -0.257], [-6.294, -0.727, -0.257], [-7.553, 1.454, -0.257], [-2.518, 0.0, 0.257], [-3.777, 2.18, 0.257], [-7.553, -4.361, 0.257], [-1.259, 2.18, 0.257], [-2.518, 4.361, 0.257], [-6.294, -2.18, 0.257], [-7.553, 0.0, 0.257], [-3.777, -2.18, 0.257], [-5.036, 0.0, 0.257], [-6.294, 2.18, 0.257], [-2.518, 0.0, 1.799], [-3.777, 2.18, 1.799], [-7.553, -4.361, 1.799], [-1.259, 2.18, 1.799], [-2.518, 4.361, 1.799], [-6.294, -2.18, 1.799], [-7.553, 0.0, 1.799], [-3.777, -2.18, 1.799], [-5.036, 0.0, 1.799], [-6.294, 2.18, 1.799], [-1.259, 0.727, 2.313], [-2.518, 2.907, 2.313], [-6.294, -3.634, 2.313], [-7.553, -1.454, 2.313], [-1.259, 5.088, 2.313], [-5.036, -1.454, 2.313], [-6.294, 0.727, 2.313], [-2.518, -1.454, 2.313], [-3.777, 0.727, 2.313], [-5.036, 2.907, 2.313], [-1.261, 0.726, 3.852], [-2.518, 2.906, 3.85], [-6.297, -3.633, 3.851], [-7.553, -1.454, 3.85], [-1.259, 5.086, 3.852], [-5.033, -1.454, 3.85], [-6.293, 0.727, 3.85], [-2.518, -1.454, 3.85], [-3.776, 0.728, 3.85], [-5.034, 2.908, 3.849], [-5.035, 1.454, 4.365], [-3.777, -0.726, 4.365], [-2.518, 1.453, 4.368], [-1.26, 3.632, 4.366], [-7.553, 1.453, 4.366], [-1.26, -0.729, 4.365], [-3.776, 3.634, 4.366], [-6.295, 3.633, 4.364], [-6.293, -0.727, 4.364], [-7.555, -2.907, 4.369], [-3.775, -0.727, 5.904], [-2.518, 1.452, 5.906], [-3.777, 3.634, 5.904], [-1.259, -0.727, 5.904], [-1.256, 3.633, 5.905], [-5.038, 1.454, 5.903], [-7.553, -2.907, 5.908], [-6.295, -0.726, 5.904], [-5.037, -2.907, 5.903], [-7.552, 1.454, 5.905], [-2.517, 4.36, 6.416], [-2.517, -0.002, 6.422], [-3.778, 2.179, 6.417], [-6.294, -2.179, 6.42], [-1.259, 2.179, 6.422], [-5.035, 0.0, 6.418], [-7.552, 0.0, 6.421], [-6.295, 2.182, 6.421], [-3.777, -2.182, 6.42], [-1.258, 6.541, 6.418], [-2.52, 4.361, 7.959], [-6.292, -2.179, 7.962], [-5.036, -0.002, 7.96], [-6.297, 2.183, 7.963], [-3.776, -2.18, 7.963], [-3.78, 2.181, 7.961], [-1.256, 2.181, 7.964], [-2.518, 0.001, 7.965], [-8.81, 2.183, 7.959], [-7.554, -0.002, 7.962], [-5.035, -1.453, 8.467], [-5.038, 2.908, 8.461], [-3.778, 0.726, 8.461], [-6.294, 0.727, 8.462], [-3.777, 5.089, 8.464], [-2.519, 2.907, 8.459], [-6.295, -3.63, 8.466], [-1.258, 0.725, 8.464], [-1.259, 5.088, 8.457], [-7.551, -1.454, 8.467], [-5.03, -1.462, 9.841], [-5.044, 2.918, 9.837], [-6.29, 0.721, 9.833], [-7.556, 2.911, 9.834], [-2.511, 2.897, 9.831], [-7.547, -1.456, 9.835], [-2.518, -1.444, 9.841], [-1.258, 5.098, 9.825], [-1.264, 0.724, 9.835], [-3.756, 0.714, 9.844], [-3.889, 0.961, 12.453], [-4.521, 4.252, 12.484], [-1.456, 1.44, 13.091], [-2.087, 4.69, 13.1], [-5.957, 2.273, 13.216], [-5.334, -0.995, 13.226], [-3.562, 2.705, 14.221], [-2.932, -0.532, 14.226], [-2.524, 4.598, 15.668], [-1.886, 1.33, 15.669], [-7.662, 0.656, 16.576], [-7.028, -2.614, 16.577], [-3.994, 2.636, 16.758], [-3.363, -0.634, 16.76], [-1.582, 3.047, 17.604], [-0.952, -0.22, 17.605], [-8.137, 0.55, 19.137], [-7.504, -2.722, 19.137], [-5.724, 0.961, 19.975], [-5.091, -2.309, 19.985], [-2.056, 2.943, 20.164], [-1.428, -0.327, 20.166], [-7.194, -1.005, 21.073], [-7.827, 2.272, 21.075]]}, "structure_relaxed_in_r2scan": {"lattice_angstrom": [[-1.259, 6.541, 0.0], [-7.553, -4.361, 0.0], [2.547, 4.346, 40.158]], "species": ["Cu", "Cu", "Te", "Te", "Te", "Te", "Cu", "Cu", "F", "F", "F", "F", "F", "F", "F", "F", "F", "F", "C", "C", "C", "C", "C", "C", "C", "C", "C", "C", "C", "C", "C", "C", "C", "C", "C", "C", "C", "C", "C", "C", "C", "C", "C", "C", "C", "C", "C", "C", "C", "C", "C", "C", "C", "C", "C", "C", "C", "C", "C", "C", "C", "C", "C", "C", "C", "C", "C", "C", "C", "C", "C", "C", "C", "C", "C", "C", "C", "C", "C", "C", "C", "C", "C", "C", "C", "C", "C", "C", "C", "C", "C", "C", "C", "C", "C", "C", "C", "C", "C", "C", "C", "C", "C", "C", "C", "C", "C", "C", "C", "C", "C", "C", "C", "C", "C", "C", "C", "C", "C", "C", "C", "C", "C", "C", "C", "C", "C", "C", "C", "C", "C", "C", "C", "C", "C", "C", "C", "C", "C", "C", "C", "C", "C", "C", "C", "C", "C", "C", "C", "C", "C", "C", "C", "C", "C", "C", "C", "C", "C", "C", "C", "C", "C", "C", "C", "C", "C", "C", "C", "C", "C", "C", "C", "C", "C", "C", "C", "C", "C", "C", "C", "C", "C", "C", "C", "C", "C", "C", "C", "C", "C", "C", "C", "C", "C", "C", "C", "C", "C", "C", "C", "C", "C", "C", "C", "C", "C", "C", "C", "C", "C", "C", "C", "C", "C", "C", "C", "C", "F", "F", "F", "F", "F", "F", "F", "F", "F", "F", "Cu", "Cu", "Te", "Te", "Te", "Te", "Cu", "Cu", "Cu", "Cu", "Te", "Te", "Te", "Te", "Cu", "Cu", "Cu", "Cu", "Te", "Te", "Te", "Te", "Cu", "Cu"], "cartesian_positions_angstrom": [[-1.032, 0.882, -17.206], [-1.477, 4.16, -16.922], [-6.112, -3.03, -15.939], [-6.99, 0.188, -15.287], [-3.187, 2.364, -15.791], [-2.488, -1.309, -15.813], [-1.459, 6.151, -15.309], [-0.718, 2.328, -15.28], [-1.261, 2.184, -11.889], [-7.553, -4.361, -11.888], [-6.288, 2.179, -11.888], [-5.032, 0.002, -11.891], [-6.294, -2.18, -11.891], [-3.774, -2.18, -11.892], [-2.514, 4.361, -11.892], [-2.52, 0.002, -11.895], [-3.779, 2.172, -11.896], [-7.55, -0.0, -11.884], [-6.29, 2.179, -10.529], [-8.81, 2.18, -10.527], [-5.035, 0.001, -10.531], [-1.258, 2.184, -10.526], [-3.776, -2.178, -10.532], [-6.292, -2.181, -10.53], [-2.52, 0.0, -10.534], [-7.552, -0.002, -10.527], [-2.515, 4.36, -10.53], [-3.779, 2.18, -10.534], [-1.261, 0.726, -10.028], [-5.034, 2.912, -10.027], [-1.256, 5.085, -10.025], [-7.548, 2.906, -10.025], [-2.522, 2.906, -10.027], [-5.033, -1.452, -10.028], [-3.776, 0.728, -10.028], [-6.294, 0.726, -10.028], [-7.55, -1.454, -10.023], [-3.774, 5.088, -10.028], [-5.036, 2.905, -8.481], [-5.035, -1.452, -8.481], [-1.258, 0.728, -8.48], [-3.777, 0.727, -8.482], [-7.553, -1.454, -8.478], [-1.258, 5.088, -8.479], [-2.517, 2.909, -8.48], [-7.553, 2.908, -8.478], [-6.296, 0.727, -8.482], [-3.776, 5.091, -8.479], [-7.553, -2.907, -7.964], [-3.777, 3.635, -7.968], [-7.554, 1.454, -7.964], [-2.518, 1.454, -7.968], [-5.036, 1.451, -7.965], [-1.257, 3.634, -7.966], [-5.034, -2.908, -7.966], [-2.515, 5.816, -7.965], [-6.295, -0.727, -7.967], [-3.777, -0.725, -7.965], [-7.554, 1.455, -6.423], [-7.553, -2.907, -6.423], [-2.52, 5.815, -6.422], [-1.259, 3.635, -6.424], [-6.294, -0.729, -6.425], [-5.036, -2.908, -6.423], [-5.036, 1.454, -6.423], [-3.775, -0.727, -6.423], [-2.52, 1.455, -6.424], [-3.778, 3.636, -6.425], [-5.035, -0.001, -5.912], [-8.814, 2.181, -5.909], [-1.259, 2.18, -5.912], [-3.778, 2.183, -5.911], [-2.518, 0.003, -5.908], [-6.295, 2.179, -5.908], [-7.553, 0.0, -5.909], [-2.519, 4.36, -5.91], [-3.777, -2.181, -5.908], [-6.294, -2.182, -5.907], [-3.777, 2.182, -4.368], [-1.26, 2.182, -4.371], [-5.035, -0.0, -4.371], [-6.294, 2.179, -4.368], [-2.518, 4.36, -4.369], [-7.554, -0.001, -4.367], [-1.26, 6.54, -4.367], [-6.295, -2.18, -4.366], [-2.519, 0.001, -4.367], [-3.776, -2.18, -4.367], [-5.036, -1.454, -3.854], [-6.294, 0.724, -3.853], [-2.517, -1.454, -3.854], [-3.778, 0.728, -3.854], [-5.036, 2.908, -3.854], [-1.26, 0.728, -3.854], [-2.518, 2.907, -3.855], [-6.294, -3.635, -3.854], [-7.554, -1.454, -3.853], [-1.26, 5.086, -3.854], [-5.036, -1.454, -2.313], [-6.294, 0.727, -2.313], [-2.518, -1.454, -2.313], [-3.777, 0.727, -2.313], [-5.036, 2.907, -2.313], [-1.259, 0.727, -2.313], [-2.518, 2.907, -2.313], [-6.294, -3.634, -2.313], [-7.553, -1.454, -2.313], [-1.259, 5.088, -2.313], [-3.777, -0.727, -1.799], [-5.036, 1.454, -1.799], [-1.259, -0.727, -1.799], [-2.518, 1.454, -1.799], [-3.777, 3.634, -1.799], [-7.553, -2.907, -1.799], [-1.259, 3.634, -1.799], [-5.036, -2.907, -1.799], [-6.294, -0.727, -1.799], [-7.553, 1.454, -1.799], [-3.777, -0.727, -0.257], [-5.036, 1.454, -0.257], [-1.259, -0.727, -0.257], [-2.518, 1.454, -0.257], [-3.777, 3.634, -0.257], [-7.553, -2.907, -0.257], [-1.259, 3.634, -0.257], [-5.036, -2.907, -0.257], [-6.294, -0.727, -0.257], [-7.553, 1.454, -0.257], [-2.518, 0.0, 0.257], [-3.777, 2.18, 0.257], [-7.553, -4.361, 0.257], [-1.259, 2.18, 0.257], [-2.518, 4.361, 0.257], [-6.294, -2.18, 0.257], [-7.553, 0.0, 0.257], [-3.777, -2.18, 0.257], [-5.036, 0.0, 0.257], [-6.294, 2.18, 0.257], [-2.518, 0.0, 1.799], [-3.777, 2.18, 1.799], [-7.553, -4.361, 1.799], [-1.259, 2.18, 1.799], [-2.518, 4.361, 1.799], [-6.294, -2.18, 1.799], [-7.553, 0.0, 1.799], [-3.777, -2.18, 1.799], [-5.036, 0.0, 1.799], [-6.294, 2.18, 1.799], [-1.259, 0.727, 2.313], [-2.518, 2.907, 2.313], [-6.294, -3.634, 2.313], [-7.553, -1.454, 2.313], [-1.259, 5.088, 2.313], [-5.036, -1.454, 2.313], [-6.294, 0.727, 2.313], [-2.518, -1.454, 2.313], [-3.777, 0.727, 2.313], [-5.036, 2.907, 2.313], [-1.26, 0.727, 3.853], [-2.518, 2.908, 3.854], [-6.293, -3.633, 3.854], [-7.554, -1.454, 3.854], [-1.26, 5.087, 3.854], [-5.034, -1.452, 3.853], [-6.294, 0.728, 3.853], [-2.517, -1.453, 3.852], [-3.776, 0.727, 3.853], [-5.034, 2.908, 3.853], [-5.035, 1.454, 4.367], [-3.774, -0.727, 4.367], [-2.517, 1.455, 4.367], [-1.259, 3.634, 4.367], [-7.553, 1.452, 4.367], [-1.259, -0.726, 4.367], [-3.775, 3.635, 4.367], [-6.292, 3.635, 4.368], [-6.294, -0.727, 4.366], [-7.554, -2.907, 4.368], [-3.775, -0.727, 5.908], [-2.516, 1.454, 5.91], [-3.777, 3.634, 5.909], [-1.259, -0.726, 5.909], [-1.258, 3.634, 5.91], [-5.033, 1.453, 5.909], [-7.552, -2.907, 5.91], [-6.294, -0.725, 5.909], [-5.034, -2.907, 5.909], [-7.551, 1.455, 5.908], [-2.518, 4.361, 6.423], [-2.518, 0.0, 6.424], [-3.775, 2.181, 6.422], [-6.293, -2.179, 6.424], [-1.258, 2.18, 6.425], [-5.033, -0.0, 6.42], [-7.553, 0.001, 6.425], [-6.292, 2.18, 6.423], [-3.776, -2.179, 6.422], [-1.258, 6.54, 6.422], [-2.518, 4.361, 7.97], [-6.296, -2.18, 7.97], [-5.035, 0.002, 7.967], [-6.291, 2.179, 7.968], [-3.777, -2.181, 7.968], [-3.775, 2.18, 7.969], [-1.255, 2.177, 7.973], [-2.516, -0.002, 7.974], [-8.81, 2.18, 7.967], [-7.554, 0.002, 7.972], [-5.037, -1.453, 8.47], [-5.034, 2.907, 8.471], [-3.776, 0.726, 8.474], [-6.294, 0.726, 8.474], [-3.778, 5.085, 8.476], [-2.514, 2.906, 8.474], [-6.291, -3.635, 8.466], [-1.256, 0.723, 8.476], [-1.26, 5.089, 8.473], [-7.552, -1.451, 8.473], [-5.035, -1.462, 9.831], [-5.034, 2.902, 9.83], [-6.293, 0.722, 9.832], [-7.543, 2.908, 9.824], [-2.515, 2.903, 9.834], [-7.552, -1.443, 9.831], [-2.514, -1.448, 9.838], [-1.263, 5.094, 9.832], [-1.265, 0.725, 9.837], [-3.767, 0.726, 9.835], [-3.945, 0.719, 13.109], [-4.704, 4.532, 13.1], [-1.631, 1.61, 13.566], [-2.211, 4.523, 13.543], [-5.97, 2.304, 13.154], [-5.553, -0.98, 13.869], [-3.858, 2.712, 14.702], [-3.009, -0.527, 14.972], [-2.582, 4.584, 16.171], [-1.884, 1.357, 16.2], [-7.743, 0.654, 17.079], [-7.04, -2.601, 17.206], [-4.058, 2.607, 17.223], [-3.29, -0.593, 17.473], [-1.63, 3.035, 18.122], [-0.889, -0.203, 18.236], [-8.167, 0.514, 19.662], [-7.43, -2.708, 19.781], [-5.766, 0.908, 20.455], [-5.012, -2.283, 20.719], [-2.027, 2.91, 20.7], [-1.322, -0.332, 20.818], [-7.192, -1.017, 21.713], [-7.744, 2.26, 21.738]]}}, {"contact_face": "(001)", "contact_strains_percent": [5.8, -0.1], "area_angstrom2": 54.9, "formula": "C200Cu14F20Te16", "electron_barrier_eV": 1.93, "hole_barrier_eV": 3.37, "interface_energy_J_per_m2": -5.16, "k_mesh": [4, 4, 1], "largest_force_eV_per_angstrom": 0.186, "relaxation_settled": true, "thickest_mixed_layer_angstrom": 0.0, "contact_atoms": 30, "contact_atoms_over_3.6_angstrom_from_the_semiconductors": 30, "structure_from_the_learned_potential": {"lattice_angstrom": [[-1.259, 6.541, 0.0], [-7.553, -4.361, 0.0], [4.439, -1.67, 39.081]], "species": ["Cu", "Cu", "Cu", "Cu", "Te", "Te", "Te", "Te", "F", "F", "F", "F", "F", "F", "F", "F", "F", "F", "C", "C", "C", "C", "C", "C", "C", "C", "C", "C", "C", "C", "C", "C", "C", "C", "C", "C", "C", "C", "C", "C", "C", "C", "C", "C", "C", "C", "C", "C", "C", "C", "C", "C", "C", "C", "C", "C", "C", "C", "C", "C", "C", "C", "C", "C", "C", "C", "C", "C", "C", "C", "C", "C", "C", "C", "C", "C", "C", "C", "C", "C", "C", "C", "C", "C", "C", "C", "C", "C", "C", "C", "C", "C", "C", "C", "C", "C", "C", "C", "C", "C", "C", "C", "C", "C", "C", "C", "C", "C", "C", "C", "C", "C", "C", "C", "C", "C", "C", "C", "C", "C", "C", "C", "C", "C", "C", "C", "C", "C", "C", "C", "C", "C", "C", "C", "C", "C", "C", "C", "C", "C", "C", "C", "C", "C", "C", "C", "C", "C", "C", "C", "C", "C", "C", "C", "C", "C", "C", "C", "C", "C", "C", "C", "C", "C", "C", "C", "C", "C", "C", "C", "C", "C", "C", "C", "C", "C", "C", "C", "C", "C", "C", "C", "C", "C", "C", "C", "C", "C", "C", "C", "C", "C", "C", "C", "C", "C", "C", "C", "C", "C", "C", "C", "C", "C", "C", "C", "C", "C", "C", "C", "C", "C", "C", "C", "C", "C", "C", "C", "F", "F", "F", "F", "F", "F", "F", "F", "F", "F", "Cu", "Te", "Te", "Te", "Te", "Te", "Te", "Te", "Te", "Cu", "Cu", "Cu", "Cu", "Cu", "Cu", "Cu", "Cu", "Cu", "Te", "Te", "Te", "Te"], "cartesian_positions_angstrom": [[-3.002, 5.665, -18.043], [-2.311, 2.276, -18.095], [-4.671, 3.258, -15.535], [-4.121, 0.62, -15.432], [-7.118, 3.453, -15.225], [-6.314, -0.439, -15.087], [-3.318, 5.526, -15.482], [-2.339, 2.357, -15.485], [-6.29, -2.178, -11.88], [-1.249, 2.175, -11.88], [-6.29, 2.189, -11.881], [-7.558, 0.002, -11.883], [-5.03, -0.0, -11.883], [-2.507, -0.0, -11.881], [-8.813, 2.166, -11.884], [-2.507, 4.372, -11.879], [-5.044, 4.368, -11.883], [-3.782, 2.177, -11.875], [-6.297, -2.185, -10.514], [-1.259, 2.179, -10.513], [-7.552, 0.0, -10.515], [-6.296, 2.18, -10.515], [-1.258, 6.54, -10.52], [-5.039, 4.356, -10.516], [-2.515, 4.361, -10.514], [-3.777, 2.178, -10.51], [-5.035, -0.003, -10.514], [-2.517, -0.002, -10.514], [-6.292, 0.727, -10.011], [-1.257, 0.723, -10.014], [-6.295, -3.638, -10.012], [-7.553, -1.454, -10.01], [-2.519, 2.907, -10.012], [-5.039, -1.458, -10.015], [-3.779, 5.083, -10.014], [-5.038, 2.904, -10.015], [-1.258, 5.088, -10.014], [-3.777, 0.725, -10.01], [-6.293, 0.726, -8.468], [-7.554, -1.456, -8.469], [-1.26, 0.726, -8.472], [-2.517, 2.903, -8.468], [-6.295, -3.639, -8.468], [-3.778, 0.724, -8.468], [-5.036, 2.902, -8.472], [-2.517, -1.458, -8.468], [-5.034, -1.456, -8.471], [-1.258, 5.088, -8.472], [-5.034, 1.451, -7.955], [-7.553, 1.449, -7.955], [-6.294, -0.73, -7.958], [-3.776, -0.729, -7.957], [-2.519, 1.448, -7.956], [-1.257, -0.727, -7.957], [-6.294, 3.632, -7.956], [-3.777, 3.629, -7.953], [-1.257, 3.634, -7.957], [-7.555, -2.909, -7.958], [-5.035, 1.451, -6.416], [-7.554, 1.451, -6.417], [-6.294, -0.726, -6.418], [-3.778, 3.633, -6.414], [-2.518, 5.813, -6.414], [-3.777, -0.731, -6.416], [-1.259, 3.634, -6.416], [-6.291, 3.633, -6.417], [-7.553, -2.909, -6.417], [-2.518, 1.454, -6.417], [-8.811, 2.178, -5.902], [-5.034, -0.002, -5.904], [-5.034, 4.358, -5.904], [-1.259, 2.18, -5.903], [-7.554, -0.001, -5.903], [-6.295, 2.178, -5.906], [-6.293, -2.182, -5.905], [-3.778, 2.18, -5.906], [-2.52, -0.001, -5.906], [-2.519, 4.357, -5.906], [-8.812, 2.18, -4.363], [-6.297, 2.178, -4.365], [-1.257, 2.178, -4.363], [-5.035, -0.001, -4.362], [-7.554, -0.003, -4.363], [-3.776, 2.179, -4.366], [-2.52, 0.001, -4.364], [-5.036, 4.362, -4.366], [-6.294, -2.182, -4.363], [-2.519, 4.358, -4.365], [-5.035, -1.456, -3.852], [-6.296, 0.724, -3.852], [-2.518, -1.456, -3.854], [-3.777, 0.728, -3.849], [-5.036, 2.907, -3.854], [-1.257, 0.724, -3.852], [-2.517, 2.904, -3.852], [-6.296, -3.635, -3.85], [-7.552, -1.455, -3.852], [-1.259, 5.086, -3.856], [-5.036, -1.454, -2.313], [-6.294, 0.727, -2.313], [-2.518, -1.454, -2.313], [-3.777, 0.727, -2.313], [-5.036, 2.907, -2.313], [-1.259, 0.727, -2.313], [-2.518, 2.907, -2.313], [-6.294, -3.634, -2.313], [-7.553, -1.454, -2.313], [-1.259, 5.088, -2.313], [-3.777, -0.727, -1.799], [-5.036, 1.454, -1.799], [-1.259, -0.727, -1.799], [-2.518, 1.454, -1.799], [-3.777, 3.634, -1.799], [-7.553, -2.907, -1.799], [-1.259, 3.634, -1.799], [-5.036, -2.907, -1.799], [-6.294, -0.727, -1.799], [-7.553, 1.454, -1.799], [-3.777, -0.727, -0.257], [-5.036, 1.454, -0.257], [-1.259, -0.727, -0.257], [-2.518, 1.454, -0.257], [-3.777, 3.634, -0.257], [-7.553, -2.907, -0.257], [-1.259, 3.634, -0.257], [-5.036, -2.907, -0.257], [-6.294, -0.727, -0.257], [-7.553, 1.454, -0.257], [-2.518, 0.0, 0.257], [-3.777, 2.18, 0.257], [-7.553, -4.361, 0.257], [-1.259, 2.18, 0.257], [-2.518, 4.361, 0.257], [-6.294, -2.18, 0.257], [-7.553, 0.0, 0.257], [-3.777, -2.18, 0.257], [-5.036, 0.0, 0.257], [-6.294, 2.18, 0.257], [-2.518, 0.0, 1.799], [-3.777, 2.18, 1.799], [-7.553, -4.361, 1.799], [-1.259, 2.18, 1.799], [-2.518, 4.361, 1.799], [-6.294, -2.18, 1.799], [-7.553, 0.0, 1.799], [-3.777, -2.18, 1.799], [-5.036, 0.0, 1.799], [-6.294, 2.18, 1.799], [-1.259, 0.727, 2.313], [-2.518, 2.907, 2.313], [-6.294, -3.634, 2.313], [-7.553, -1.454, 2.313], [-1.259, 5.088, 2.313], [-5.036, -1.454, 2.313], [-6.294, 0.727, 2.313], [-2.518, -1.454, 2.313], [-3.777, 0.727, 2.313], [-5.036, 2.907, 2.313], [-1.26, 0.73, 3.855], [-2.517, 2.908, 3.851], [-6.295, -3.631, 3.851], [-7.55, -1.454, 3.854], [-1.259, 5.089, 3.852], [-5.035, -1.455, 3.853], [-6.294, 0.726, 3.852], [-2.516, -1.453, 3.853], [-3.775, 0.727, 3.853], [-5.037, 2.909, 3.853], [-5.036, 1.454, 4.364], [-6.292, -0.727, 4.368], [-3.776, -0.728, 4.366], [-5.036, -2.908, 4.369], [-3.777, 3.633, 4.362], [-7.552, -2.907, 4.366], [-1.258, -0.726, 4.366], [-2.519, 1.456, 4.37], [-7.551, 1.455, 4.363], [-1.257, 3.633, 4.361], [-5.033, 1.449, 5.906], [-3.776, -0.727, 5.906], [-6.294, -0.727, 5.911], [-5.038, -2.907, 5.91], [-7.553, 1.453, 5.905], [-7.557, -2.908, 5.908], [-2.519, 1.454, 5.911], [-3.778, 3.636, 5.903], [-1.26, -0.723, 5.908], [-1.256, 3.635, 5.904], [-6.292, 2.178, 6.416], [-6.297, -2.182, 6.422], [-5.034, -0.003, 6.423], [-2.52, -0.001, 6.424], [-1.257, 6.54, 6.426], [-3.779, 2.182, 6.421], [-3.777, -2.18, 6.419], [-2.518, 4.36, 6.416], [-7.553, 0.001, 6.423], [-1.261, 2.181, 6.424], [-6.297, 2.175, 7.96], [-2.516, -0.0, 7.966], [-5.036, -0.001, 7.965], [-6.297, -2.183, 7.964], [-1.258, 6.537, 7.968], [-5.036, 4.354, 7.963], [-3.782, 2.175, 7.965], [-7.555, -0.002, 7.964], [-2.525, 4.357, 7.956], [-1.262, 2.181, 7.965], [-7.553, 2.904, 8.468], [-6.295, 0.722, 8.466], [-7.555, -1.457, 8.47], [-3.78, 5.084, 8.462], [-5.04, 2.901, 8.465], [-5.037, -1.457, 8.468], [-1.256, 0.726, 8.474], [-3.776, 0.721, 8.469], [-1.267, 5.079, 8.464], [-2.524, 2.904, 8.465], [-7.552, 2.906, 9.831], [-6.297, 0.718, 9.828], [-5.031, 2.904, 9.83], [-7.54, -1.463, 9.834], [-1.259, 0.724, 9.844], [-3.788, 5.103, 9.823], [-3.774, 0.722, 9.834], [-5.025, -1.441, 9.841], [-1.261, 5.082, 9.83], [-2.517, 2.91, 9.832], [-2.565, 3.011, 13.517], [-4.486, 1.364, 13.516], [-8.242, 0.301, 13.292], [-7.84, -2.317, 13.934], [-4.799, 3.988, 13.047], [-2.167, 0.037, 16.666], [-6.091, -0.347, 16.824], [-2.824, 3.419, 16.79], [-5.458, -3.713, 16.79], [-0.337, 2.019, 16.551], [0.062, 0.272, 18.358], [-4.098, -0.224, 18.505], [-0.735, 3.858, 18.294], [-4.796, 3.236, 18.512], [-2.273, 1.67, 18.706], [-6.416, 1.201, 18.949], [-1.789, -1.424, 18.811], [-5.848, -2.059, 18.947], [-0.379, 1.983, 20.482], [-4.249, 1.536, 20.538], [-1.05, 5.254, 20.535], [-3.662, -1.73, 20.665]]}, "structure_relaxed_in_r2scan": {"lattice_angstrom": [[-1.259, 6.541, 0.0], [-7.553, -4.361, 0.0], [4.515, -1.663, 39.491]], "species": ["Cu", "Cu", "Cu", "Cu", "Te", "Te", "Te", "Te", "F", "F", "F", "F", "F", "F", "F", "F", "F", "F", "C", "C", "C", "C", "C", "C", "C", "C", "C", "C", "C", "C", "C", "C", "C", "C", "C", "C", "C", "C", "C", "C", "C", "C", "C", "C", "C", "C", "C", "C", "C", "C", "C", "C", "C", "C", "C", "C", "C", "C", "C", "C", "C", "C", "C", "C", "C", "C", "C", "C", "C", "C", "C", "C", "C", "C", "C", "C", "C", "C", "C", "C", "C", "C", "C", "C", "C", "C", "C", "C", "C", "C", "C", "C", "C", "C", "C", "C", "C", "C", "C", "C", "C", "C", "C", "C", "C", "C", "C", "C", "C", "C", "C", "C", "C", "C", "C", "C", "C", "C", "C", "C", "C", "C", "C", "C", "C", "C", "C", "C", "C", "C", "C", "C", "C", "C", "C", "C", "C", "C", "C", "C", "C", "C", "C", "C", "C", "C", "C", "C", "C", "C", "C", "C", "C", "C", "C", "C", "C", "C", "C", "C", "C", "C", "C", "C", "C", "C", "C", "C", "C", "C", "C", "C", "C", "C", "C", "C", "C", "C", "C", "C", "C", "C", "C", "C", "C", "C", "C", "C", "C", "C", "C", "C", "C", "C", "C", "C", "C", "C", "C", "C", "C", "C", "C", "C", "C", "C", "C", "C", "C", "C", "C", "C", "C", "C", "C", "C", "C", "C", "F", "F", "F", "F", "F", "F", "F", "F", "F", "F", "Cu", "Te", "Te", "Te", "Te", "Te", "Te", "Te", "Te", "Cu", "Cu", "Cu", "Cu", "Cu", "Cu", "Cu", "Cu", "Cu", "Te", "Te", "Te", "Te"], "cartesian_positions_angstrom": [[-3.038, 5.56, -18.327], [-2.404, 2.292, -18.378], [-4.59, 3.243, -15.598], [-4.109, 0.637, -15.641], [-7.05, 3.438, -15.324], [-6.317, -0.441, -15.366], [-3.304, 5.53, -15.754], [-2.308, 2.302, -15.76], [-6.294, -2.179, -11.886], [-1.254, 2.18, -11.882], [-6.291, 2.179, -11.888], [-7.551, 0.004, -11.889], [-5.036, 0.004, -11.891], [-2.519, -0.006, -11.888], [-8.813, 2.183, -11.888], [-2.517, 4.369, -11.883], [-5.04, 4.36, -11.89], [-3.786, 2.174, -11.887], [-6.295, -2.179, -10.523], [-1.259, 2.182, -10.519], [-7.552, 0.0, -10.524], [-6.294, 2.182, -10.525], [-1.26, 6.546, -10.525], [-5.039, 4.36, -10.526], [-2.518, 4.361, -10.521], [-3.778, 2.178, -10.523], [-5.036, -0.0, -10.527], [-2.519, -0.002, -10.524], [-6.292, 0.729, -10.022], [-1.261, 0.727, -10.019], [-6.293, -3.633, -10.021], [-7.552, -1.453, -10.017], [-2.52, 2.906, -10.02], [-5.037, -1.453, -10.021], [-3.78, 5.085, -10.023], [-5.035, 2.907, -10.023], [-1.258, 5.091, -10.024], [-3.778, 0.725, -10.021], [-6.294, 0.728, -8.476], [-7.554, -1.455, -8.472], [-1.261, 0.725, -8.473], [-2.518, 2.907, -8.473], [-6.295, -3.636, -8.476], [-3.778, 0.725, -8.476], [-5.036, 2.906, -8.477], [-2.517, -1.452, -8.476], [-5.035, -1.454, -8.476], [-1.258, 5.087, -8.478], [-5.035, 1.452, -7.961], [-7.553, 1.452, -7.963], [-6.294, -0.726, -7.963], [-3.776, -0.729, -7.962], [-2.521, 1.452, -7.962], [-1.256, -0.729, -7.961], [-6.294, 3.633, -7.962], [-3.778, 3.634, -7.961], [-1.259, 3.635, -7.961], [-7.554, -2.91, -7.963], [-5.034, 1.452, -6.42], [-7.551, 1.453, -6.422], [-6.294, -0.729, -6.422], [-3.778, 3.636, -6.419], [-2.517, 5.817, -6.42], [-3.778, -0.726, -6.421], [-1.26, 3.634, -6.42], [-6.293, 3.634, -6.421], [-7.553, -2.907, -6.422], [-2.519, 1.455, -6.421], [-8.809, 2.181, -5.908], [-5.036, -0.001, -5.907], [-5.036, 4.362, -5.91], [-1.259, 2.179, -5.908], [-7.553, -0.001, -5.91], [-6.292, 2.18, -5.909], [-6.294, -2.183, -5.907], [-3.777, 2.182, -5.909], [-2.519, 0.001, -5.909], [-2.518, 4.362, -5.91], [-8.812, 2.181, -4.368], [-6.295, 2.181, -4.368], [-1.258, 2.179, -4.367], [-5.036, -0.0, -4.366], [-7.553, 0.001, -4.369], [-3.776, 2.179, -4.368], [-2.518, -0.003, -4.366], [-5.036, 4.36, -4.37], [-6.296, -2.18, -4.366], [-2.516, 4.36, -4.368], [-5.035, -1.456, -3.854], [-6.295, 0.727, -3.853], [-2.518, -1.458, -3.853], [-3.777, 0.725, -3.853], [-5.035, 2.907, -3.854], [-1.259, 0.725, -3.854], [-2.518, 2.906, -3.854], [-6.295, -3.634, -3.853], [-7.554, -1.452, -3.854], [-1.258, 5.088, -3.854], [-5.036, -1.454, -2.313], [-6.294, 0.727, -2.313], [-2.518, -1.454, -2.313], [-3.777, 0.727, -2.313], [-5.036, 2.907, -2.313], [-1.259, 0.727, -2.313], [-2.518, 2.907, -2.313], [-6.294, -3.634, -2.313], [-7.553, -1.454, -2.313], [-1.259, 5.088, -2.313], [-3.777, -0.727, -1.799], [-5.036, 1.454, -1.799], [-1.259, -0.727, -1.799], [-2.518, 1.454, -1.799], [-3.777, 3.634, -1.799], [-7.553, -2.907, -1.799], [-1.259, 3.634, -1.799], [-5.036, -2.907, -1.799], [-6.294, -0.727, -1.799], [-7.553, 1.454, -1.799], [-3.777, -0.727, -0.257], [-5.036, 1.454, -0.257], [-1.259, -0.727, -0.257], [-2.518, 1.454, -0.257], [-3.777, 3.634, -0.257], [-7.553, -2.907, -0.257], [-1.259, 3.634, -0.257], [-5.036, -2.907, -0.257], [-6.294, -0.727, -0.257], [-7.553, 1.454, -0.257], [-2.518, 0.0, 0.257], [-3.777, 2.18, 0.257], [-7.553, -4.361, 0.257], [-1.259, 2.18, 0.257], [-2.518, 4.361, 0.257], [-6.294, -2.18, 0.257], [-7.553, 0.0, 0.257], [-3.777, -2.18, 0.257], [-5.036, 0.0, 0.257], [-6.294, 2.18, 0.257], [-2.518, 0.0, 1.799], [-3.777, 2.18, 1.799], [-7.553, -4.361, 1.799], [-1.259, 2.18, 1.799], [-2.518, 4.361, 1.799], [-6.294, -2.18, 1.799], [-7.553, 0.0, 1.799], [-3.777, -2.18, 1.799], [-5.036, 0.0, 1.799], [-6.294, 2.18, 1.799], [-1.259, 0.727, 2.313], [-2.518, 2.907, 2.313], [-6.294, -3.634, 2.313], [-7.553, -1.454, 2.313], [-1.259, 5.088, 2.313], [-5.036, -1.454, 2.313], [-6.294, 0.727, 2.313], [-2.518, -1.454, 2.313], [-3.777, 0.727, 2.313], [-5.036, 2.907, 2.313], [-1.258, 0.726, 3.855], [-2.52, 2.906, 3.853], [-6.295, -3.634, 3.853], [-7.554, -1.452, 3.854], [-1.257, 5.09, 3.853], [-5.036, -1.454, 3.854], [-6.292, 0.726, 3.853], [-2.518, -1.456, 3.854], [-3.778, 0.726, 3.853], [-5.038, 2.908, 3.854], [-5.035, 1.454, 4.369], [-6.295, -0.726, 4.369], [-3.777, -0.728, 4.367], [-5.037, -2.907, 4.369], [-3.779, 3.632, 4.368], [-7.552, -2.906, 4.365], [-1.259, -0.729, 4.364], [-2.518, 1.452, 4.366], [-7.55, 1.453, 4.367], [-1.262, 3.635, 4.364], [-5.036, 1.456, 5.91], [-3.778, -0.725, 5.908], [-6.293, -0.728, 5.909], [-5.035, -2.906, 5.91], [-7.552, 1.453, 5.908], [-7.552, -2.906, 5.906], [-2.515, 1.452, 5.907], [-3.775, 3.632, 5.909], [-1.258, -0.726, 5.905], [-1.261, 3.636, 5.905], [-6.295, 2.183, 6.424], [-6.294, -2.181, 6.422], [-5.036, 0.001, 6.423], [-2.517, -0.002, 6.421], [-1.258, 6.542, 6.421], [-3.773, 2.177, 6.423], [-3.775, -2.179, 6.42], [-2.518, 4.362, 6.42], [-7.554, -0.002, 6.419], [-1.258, 2.183, 6.419], [-6.294, 2.183, 7.97], [-2.517, 0.002, 7.967], [-5.031, 0.005, 7.969], [-6.289, -2.176, 7.968], [-1.261, 6.543, 7.967], [-5.03, 4.362, 7.968], [-3.774, 2.183, 7.97], [-7.55, 0.004, 7.967], [-2.514, 4.36, 7.966], [-1.254, 2.18, 7.967], [-7.554, 2.91, 8.468], [-6.291, 0.73, 8.472], [-7.55, -1.45, 8.471], [-3.771, 5.09, 8.47], [-5.034, 2.907, 8.469], [-5.029, -1.449, 8.472], [-1.259, 0.727, 8.474], [-3.773, 0.73, 8.475], [-1.258, 5.089, 8.469], [-2.513, 2.906, 8.47], [-7.555, 2.911, 9.83], [-6.292, 0.734, 9.831], [-5.034, 2.906, 9.828], [-7.549, -1.447, 9.832], [-1.261, 0.731, 9.834], [-3.781, 5.093, 9.832], [-3.772, 0.732, 9.837], [-5.014, -1.448, 9.834], [-1.255, 5.088, 9.827], [-2.512, 2.9, 9.831], [-2.578, 3.166, 13.533], [-4.544, 1.587, 13.646], [-8.223, 0.423, 13.393], [-7.882, -2.275, 13.869], [-4.785, 4.268, 13.214], [-2.106, -0.007, 16.831], [-6.098, -0.41, 16.961], [-2.766, 3.363, 16.932], [-5.45, -3.757, 16.951], [-0.328, 1.973, 16.452], [-0.013, 0.423, 18.477], [-4.11, -0.185, 18.618], [-0.611, 3.519, 18.503], [-4.759, 3.104, 18.64], [-2.346, 1.646, 18.878], [-6.474, 1.162, 19.07], [-1.744, -1.507, 18.898], [-5.784, -2.097, 19.086], [-0.354, 1.929, 20.656], [-4.3, 1.484, 20.688], [-1.032, 5.207, 20.548], [-3.623, -1.762, 20.71]]}}, {"contact_face": "(001)", "contact_strains_percent": [1.0, -5.9], "area_angstrom2": 49.4, "formula": "C162Cu12F18Te16", "electron_barrier_eV": 1.88, "hole_barrier_eV": 3.42, "interface_energy_J_per_m2": -5.18, "k_mesh": [4, 4, 1], "largest_force_eV_per_angstrom": 0.087, "relaxation_settled": true, "thickest_mixed_layer_angstrom": 0.0, "contact_atoms": 28, "contact_atoms_over_3.6_angstrom_from_the_semiconductors": 28, "structure_from_the_learned_potential": {"lattice_angstrom": [[7.553, 0.0, 0.0], [-3.777, 6.541, 0.0], [-2.694, -5.43, 39.078]], "species": ["Te", "Te", "Te", "Te", "Cu", "Cu", "F", "F", "F", "F", "F", "F", "F", "F", "F", "C", "C", "C", "C", "C", "C", "C", "C", "C", "C", "C", "C", "C", "C", "C", "C", "C", "C", "C", "C", "C", "C", "C", "C", "C", "C", "C", "C", "C", "C", "C", "C", "C", "C", "C", "C", "C", "C", "C", "C", "C", "C", "C", "C", "C", "C", "C", "C", "C", "C", "C", "C", "C", "C", "C", "C", "C", "C", "C", "C", "C", "C", "C", "C", "C", "C", "C", "C", "C", "C", "C", "C", "C", "C", "C", "C", "C", "C", "C", "C", "C", "C", "C", "C", "C", "C", "C", "C", "C", "C", "C", "C", "C", "C", "C", "C", "C", "C", "C", "C", "C", "C", "C", "C", "C", "C", "C", "C", "C", "C", "C", "C", "C", "C", "C", "C", "C", "C", "C", "C", "C", "C", "C", "C", "C", "C", "C", "C", "C", "C", "C", "C", "C", "C", "C", "C", "C", "C", "C", "C", "C", "C", "C", "C", "C", "C", "C", "C", "C", "C", "C", "C", "C", "C", "C", "C", "C", "C", "C", "C", "C", "C", "F", "F", "F", "F", "F", "F", "F", "F", "F", "Cu", "Cu", "Te", "Te", "Te", "Te", "Te", "Te", "Te", "Te", "Cu", "Cu", "Cu", "Cu", "Cu", "Cu", "Cu", "Cu", "Te", "Te", "Te", "Te"], "cartesian_positions_angstrom": [[0.807, 4.015, -14.123], [4.758, 3.831, -14.085], [4.648, 7.514, -13.237], [0.859, 7.596, -13.163], [2.697, 2.754, -13.073], [-1.045, 5.708, -13.449], [6.289, 0.732, -9.828], [-1.258, 5.107, -9.832], [1.266, 5.106, -9.837], [1.26, 0.724, -9.824], [5.036, 2.906, -9.832], [2.516, 2.915, -9.834], [3.781, 0.737, -9.825], [3.778, 5.094, -9.829], [0.003, 2.912, -9.823], [6.296, 0.731, -8.461], [3.778, 5.09, -8.464], [1.259, 5.094, -8.467], [5.036, 2.912, -8.465], [3.777, 0.728, -8.458], [-1.258, 5.095, -8.465], [1.257, 0.728, -8.458], [2.517, 2.911, -8.461], [0.0, 2.912, -8.459], [0.001, 1.458, -7.954], [5.034, 1.459, -7.96], [0.002, 5.819, -7.959], [3.778, 3.637, -7.958], [2.52, 5.818, -7.961], [-2.518, 5.816, -7.961], [-1.258, 3.64, -7.958], [1.257, 3.64, -7.964], [2.518, 1.454, -7.96], [1.259, 3.637, -6.42], [2.516, 5.819, -6.419], [0.001, 5.816, -6.421], [2.521, 1.458, -6.416], [-0.0, 1.457, -6.417], [3.777, 3.639, -6.421], [-2.516, 5.818, -6.419], [5.034, 1.454, -6.419], [-1.258, 3.637, -6.416], [2.52, 0.004, -5.904], [7.554, 0.003, -5.903], [0.003, 4.365, -5.901], [2.518, 4.364, -5.906], [1.261, 2.183, -5.905], [3.78, 2.188, -5.903], [5.037, 0.002, -5.901], [-1.261, 2.182, -5.904], [-2.518, 4.361, -5.905], [1.26, 2.183, -4.366], [-1.256, 6.542, -4.364], [3.778, 6.543, -4.364], [3.777, 2.185, -4.363], [5.034, 4.362, -4.365], [0.002, 4.362, -4.362], [1.259, 6.543, -4.364], [2.518, 4.363, -4.362], [-1.259, 2.181, -4.363], [5.035, 2.909, -3.848], [3.779, 5.09, -3.85], [6.294, 0.728, -3.847], [0.002, 2.909, -3.849], [-1.26, 5.088, -3.852], [1.261, 0.73, -3.85], [2.518, 2.909, -3.852], [1.258, 5.091, -3.852], [3.779, 0.731, -3.852], [5.036, 2.907, -2.313], [3.777, 5.088, -2.313], [6.294, 0.727, -2.313], [0.0, 2.907, -2.313], [-1.259, 5.088, -2.313], [1.259, 0.727, -2.313], [2.518, 2.907, -2.313], [1.259, 5.088, -2.313], [3.777, 0.727, -2.313], [-1.259, 3.634, -1.799], [-2.518, 5.814, -1.799], [0.0, 1.454, -1.799], [1.259, 3.634, -1.799], [0.0, 5.814, -1.799], [2.518, 1.454, -1.799], [3.777, 3.634, -1.799], [2.518, 5.814, -1.799], [5.036, 1.454, -1.799], [-1.259, 3.634, -0.257], [-2.518, 5.814, -0.257], [0.0, 1.454, -0.257], [1.259, 3.634, -0.257], [0.0, 5.814, -0.257], [2.518, 1.454, -0.257], [3.777, 3.634, -0.257], [2.518, 5.814, -0.257], [5.036, 1.454, -0.257], [0.0, 4.361, 0.257], [-1.259, 6.541, 0.257], [1.259, 2.18, 0.257], [2.518, 4.361, 0.257], [1.259, 6.541, 0.257], [3.777, 2.18, 0.257], [5.036, 4.361, 0.257], [0.0, 0.0, 0.257], [-1.259, 2.18, 0.257], [0.0, 4.361, 1.799], [-1.259, 6.541, 1.799], [1.259, 2.18, 1.799], [2.518, 4.361, 1.799], [1.259, 6.541, 1.799], [3.777, 2.18, 1.799], [5.036, 4.361, 1.799], [0.0, 0.0, 1.799], [-1.259, 2.18, 1.799], [1.259, 5.088, 2.313], [3.777, 0.727, 2.313], [2.518, 2.907, 2.313], [3.777, 5.088, 2.313], [6.294, 0.727, 2.313], [5.036, 2.907, 2.313], [-1.259, 5.088, 2.313], [1.259, 0.727, 2.313], [0.0, 2.907, 2.313], [1.261, 5.088, 3.853], [3.778, 0.725, 3.85], [2.516, 2.906, 3.851], [3.777, 5.088, 3.851], [6.292, 0.727, 3.851], [5.035, 2.908, 3.849], [-1.262, 5.088, 3.85], [1.259, 0.728, 3.851], [0.001, 2.906, 3.852], [-1.258, 3.634, 4.364], [-0.0, 5.812, 4.364], [3.775, 3.634, 4.362], [-2.519, 5.816, 4.362], [2.519, 5.815, 4.364], [1.259, 3.634, 4.364], [2.518, 1.453, 4.363], [5.034, 1.455, 4.364], [-0.001, 1.452, 4.363], [-0.002, 5.813, 5.902], [3.777, 3.634, 5.903], [2.517, 1.453, 5.906], [-2.518, 5.817, 5.903], [-1.261, 3.634, 5.902], [5.034, 1.454, 5.903], [1.258, 3.634, 5.904], [2.516, 5.812, 5.903], [0.0, 1.454, 5.902], [-0.002, 4.361, 6.42], [-0.003, -0.001, 6.416], [5.033, -0.0, 6.417], [-2.517, 4.362, 6.418], [2.517, 4.36, 6.421], [6.294, 2.18, 6.418], [1.258, 2.181, 6.419], [3.777, 2.181, 6.418], [-1.258, 6.54, 6.419], [-0.001, 4.361, 7.962], [5.037, -0.0, 7.959], [2.52, 4.362, 7.962], [-2.518, 4.359, 7.958], [-1.258, 2.181, 7.958], [3.774, 2.179, 7.957], [0.002, -0.0, 7.956], [1.261, 2.181, 7.96], [-1.258, 6.542, 7.958], [5.035, 2.904, 8.463], [-1.26, 5.087, 8.463], [3.779, 5.088, 8.46], [1.259, 5.086, 8.464], [3.779, 0.727, 8.465], [0.001, 2.907, 8.46], [2.519, 2.908, 8.463], [1.26, 0.727, 8.46], [6.298, 0.728, 8.457], [3.781, 5.09, 9.82], [-1.264, 5.086, 9.822], [0.005, 2.903, 9.82], [1.26, 5.074, 9.83], [3.778, 0.734, 9.824], [5.033, 2.912, 9.828], [2.515, 2.903, 9.826], [1.263, 0.724, 9.826], [6.298, 0.731, 9.821], [2.01, 1.728, 13.862], [-1.767, 1.728, 13.86], [-3.654, 6.761, 13.305], [0.121, 3.225, 13.284], [0.121, 6.716, 14.32], [3.899, 3.275, 14.338], [-1.702, 5.039, 17.601], [2.079, 5.045, 17.605], [2.056, 1.769, 17.622], [5.872, 1.768, 17.625], [0.188, 5.03, 19.365], [3.969, 5.028, 19.372], [3.964, 1.774, 19.366], [0.192, 1.774, 19.406], [2.075, 0.125, 19.761], [5.859, 0.126, 19.771], [2.077, 3.411, 19.774], [-1.697, 3.404, 19.776], [3.963, 0.138, 21.522], [0.195, 0.122, 21.542], [3.965, 3.401, 21.535], [0.19, 3.411, 21.542]]}, "structure_relaxed_in_r2scan": {"lattice_angstrom": [[7.553, 0.0, 0.0], [-3.777, 6.541, 0.0], [-2.587, -5.328, 38.917]], "species": ["Te", "Te", "Te", "Te", "Cu", "Cu", "F", "F", "F", "F", "F", "F", "F", "F", "F", "C", "C", "C", "C", "C", "C", "C", "C", "C", "C", "C", "C", "C", "C", "C", "C", "C", "C", "C", "C", "C", "C", "C", "C", "C", "C", "C", "C", "C", "C", "C", "C", "C", "C", "C", "C", "C", "C", "C", "C", "C", "C", "C", "C", "C", "C", "C", "C", "C", "C", "C", "C", "C", "C", "C", "C", "C", "C", "C", "C", "C", "C", "C", "C", "C", "C", "C", "C", "C", "C", "C", "C", "C", "C", "C", "C", "C", "C", "C", "C", "C", "C", "C", "C", "C", "C", "C", "C", "C", "C", "C", "C", "C", "C", "C", "C", "C", "C", "C", "C", "C", "C", "C", "C", "C", "C", "C", "C", "C", "C", "C", "C", "C", "C", "C", "C", "C", "C", "C", "C", "C", "C", "C", "C", "C", "C", "C", "C", "C", "C", "C", "C", "C", "C", "C", "C", "C", "C", "C", "C", "C", "C", "C", "C", "C", "C", "C", "C", "C", "C", "C", "C", "C", "C", "C", "C", "C", "C", "C", "C", "C", "C", "F", "F", "F", "F", "F", "F", "F", "F", "F", "Cu", "Cu", "Te", "Te", "Te", "Te", "Te", "Te", "Te", "Te", "Cu", "Cu", "Cu", "Cu", "Cu", "Cu", "Cu", "Cu", "Te", "Te", "Te", "Te"], "cartesian_positions_angstrom": [[0.752, 3.922, -14.247], [4.843, 3.826, -14.099], [4.549, 7.618, -13.472], [0.993, 7.724, -13.132], [2.729, 2.68, -13.354], [-0.947, 5.943, -13.615], [6.293, 0.727, -9.831], [-1.262, 5.089, -9.836], [1.257, 5.087, -9.838], [1.257, 0.729, -9.831], [5.035, 2.911, -9.833], [2.515, 2.905, -9.836], [3.772, 0.72, -9.831], [3.771, 5.087, -9.835], [-0.003, 2.905, -9.835], [6.294, 0.726, -8.471], [3.776, 5.087, -8.474], [1.258, 5.088, -8.475], [5.035, 2.906, -8.472], [3.775, 0.726, -8.47], [-1.259, 5.087, -8.474], [1.259, 0.726, -8.471], [2.517, 2.906, -8.473], [-0.001, 2.906, -8.474], [-0.0, 1.452, -7.969], [5.034, 1.453, -7.969], [-0.001, 5.814, -7.97], [3.776, 3.634, -7.971], [2.517, 5.813, -7.97], [-2.518, 5.814, -7.97], [-1.259, 3.634, -7.97], [1.257, 3.635, -7.972], [2.517, 1.453, -7.969], [1.258, 3.633, -6.425], [2.517, 5.814, -6.423], [-0.0, 5.813, -6.423], [2.516, 1.454, -6.422], [0.0, 1.453, -6.422], [3.777, 3.635, -6.424], [-2.518, 5.813, -6.424], [5.035, 1.452, -6.423], [-1.26, 3.634, -6.423], [2.517, -0.001, -5.91], [7.553, -0.001, -5.911], [0.0, 4.36, -5.909], [2.517, 4.36, -5.909], [1.258, 2.18, -5.908], [3.776, 2.181, -5.91], [5.034, -0.001, -5.908], [-1.259, 2.18, -5.91], [-2.518, 4.361, -5.908], [1.257, 2.18, -4.368], [-1.26, 6.541, -4.368], [3.775, 6.54, -4.37], [3.775, 2.179, -4.368], [5.034, 4.359, -4.367], [-0.001, 4.358, -4.369], [1.258, 6.541, -4.367], [2.517, 4.359, -4.366], [-1.259, 2.18, -4.368], [5.034, 2.906, -3.854], [3.776, 5.088, -3.855], [6.294, 0.726, -3.855], [-0.001, 2.906, -3.854], [-1.26, 5.086, -3.855], [1.256, 0.726, -3.855], [2.516, 2.905, -3.854], [1.257, 5.087, -3.855], [3.776, 0.726, -3.854], [5.036, 2.907, -2.313], [3.777, 5.088, -2.313], [6.294, 0.727, -2.313], [0.0, 2.907, -2.313], [-1.259, 5.088, -2.313], [1.259, 0.727, -2.313], [2.518, 2.907, -2.313], [1.259, 5.088, -2.313], [3.777, 0.727, -2.313], [-1.259, 3.634, -1.799], [-2.518, 5.814, -1.799], [0.0, 1.454, -1.799], [1.259, 3.634, -1.799], [0.0, 5.814, -1.799], [2.518, 1.454, -1.799], [3.777, 3.634, -1.799], [2.518, 5.814, -1.799], [5.036, 1.454, -1.799], [-1.259, 3.634, -0.257], [-2.518, 5.814, -0.257], [0.0, 1.454, -0.257], [1.259, 3.634, -0.257], [0.0, 5.814, -0.257], [2.518, 1.454, -0.257], [3.777, 3.634, -0.257], [2.518, 5.814, -0.257], [5.036, 1.454, -0.257], [0.0, 4.361, 0.257], [-1.259, 6.541, 0.257], [1.259, 2.18, 0.257], [2.518, 4.361, 0.257], [1.259, 6.541, 0.257], [3.777, 2.18, 0.257], [5.036, 4.361, 0.257], [0.0, 0.0, 0.257], [-1.259, 2.18, 0.257], [0.0, 4.361, 1.799], [-1.259, 6.541, 1.799], [1.259, 2.18, 1.799], [2.518, 4.361, 1.799], [1.259, 6.541, 1.799], [3.777, 2.18, 1.799], [5.036, 4.361, 1.799], [0.0, 0.0, 1.799], [-1.259, 2.18, 1.799], [1.259, 5.088, 2.313], [3.777, 0.727, 2.313], [2.518, 2.907, 2.313], [3.777, 5.088, 2.313], [6.294, 0.727, 2.313], [5.036, 2.907, 2.313], [-1.259, 5.088, 2.313], [1.259, 0.727, 2.313], [0.0, 2.907, 2.313], [1.259, 5.088, 3.855], [3.777, 0.726, 3.854], [2.517, 2.907, 3.854], [3.776, 5.087, 3.855], [6.294, 0.727, 3.855], [5.036, 2.907, 3.854], [-1.259, 5.088, 3.854], [1.259, 0.727, 3.854], [0.001, 2.906, 3.855], [-1.259, 3.634, 4.367], [-0.001, 5.815, 4.368], [3.776, 3.633, 4.368], [-2.518, 5.815, 4.367], [2.518, 5.815, 4.368], [1.259, 3.634, 4.368], [2.518, 1.453, 4.367], [5.035, 1.453, 4.367], [-0.0, 1.453, 4.368], [-0.0, 5.814, 5.909], [3.777, 3.634, 5.909], [2.518, 1.454, 5.909], [-2.517, 5.814, 5.909], [-1.258, 3.634, 5.908], [5.036, 1.454, 5.908], [1.259, 3.634, 5.909], [2.518, 5.814, 5.91], [0.0, 1.453, 5.91], [0.0, 4.361, 6.424], [0.0, -0.0, 6.423], [5.035, 0.0, 6.423], [-2.517, 4.36, 6.422], [2.518, 4.36, 6.423], [6.294, 2.18, 6.422], [1.259, 2.18, 6.422], [3.777, 2.18, 6.423], [-1.259, 6.542, 6.423], [0.002, 4.36, 7.97], [5.036, 0.0, 7.97], [2.518, 4.36, 7.969], [-2.517, 4.361, 7.969], [-1.259, 2.18, 7.968], [3.778, 2.18, 7.969], [0.002, -0.0, 7.969], [1.26, 2.181, 7.968], [-1.258, 6.541, 7.97], [5.036, 2.908, 8.474], [-1.258, 5.087, 8.472], [3.777, 5.087, 8.472], [1.26, 5.088, 8.474], [3.777, 0.727, 8.474], [-0.0, 2.906, 8.469], [2.519, 2.906, 8.472], [1.26, 0.728, 8.472], [6.295, 0.727, 8.471], [3.777, 5.086, 9.832], [-1.257, 5.086, 9.832], [-0.001, 2.906, 9.828], [1.257, 5.087, 9.835], [3.776, 0.726, 9.833], [5.036, 2.906, 9.834], [2.519, 2.907, 9.833], [1.259, 0.729, 9.832], [6.297, 0.728, 9.831], [2.036, 1.738, 14.03], [-1.736, 1.753, 14.032], [-3.633, 6.792, 13.306], [0.155, 3.242, 13.308], [0.152, 6.687, 14.429], [3.925, 3.346, 14.42], [-1.709, 5.027, 17.631], [2.057, 5.022, 17.62], [2.045, 1.767, 17.646], [5.859, 1.747, 17.648], [0.179, 5.023, 19.392], [3.946, 5.026, 19.373], [3.953, 1.769, 19.365], [0.172, 1.758, 19.41], [2.062, 0.111, 19.77], [5.84, 0.107, 19.787], [2.064, 3.403, 19.787], [-1.714, 3.408, 19.779], [3.944, 0.159, 21.525], [0.177, 0.112, 21.539], [3.956, 3.389, 21.534], [0.176, 3.366, 21.532]]}}], "notes_on_the_results": {"notes": ["the search could add or remove atoms at the chemical potentials given, as if from a reservoir, and the interface energy includes what that gained; had the two crystals been their only source, with pure elements left over, the same cells would give −5.20 J/m², or less if those elements reacted in turn", "the learned potential has this contact's own cell up to 4% from r²SCAN's, so its choice of cells, and the strain energy that the interface energy rests on, are less sure"]}, "run_times": ["structure search with the learned potential PET-MAD, 4 runs (208 to 272 atoms): 1,260 to 1,484 s each on 16 vCPUs (Intel Xeon).", "r²SCAN relaxation in our DFT code, 4 runs (208 to 272 atoms): 340 to 1,416 s each on 16 vCPUs (Intel Xeon).", "r²SCAN single point in our DFT code, 4 runs (208 to 272 atoms): 915 to 1,760 s each on 16 vCPUs (Intel Xeon)."]}